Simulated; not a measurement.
{"formula": "HfZr4TiSi4", "space_group": "P4/m", "property": "electric field gradients and quadrupole couplings", "method": {"name": "r²SCAN", "program": "dft", "known_error": "In our tests on 74 crystals, none a known magnet or with a U, 83 quadrupole couplings lay typically 10% from the measured ones, but small ones can be far off, and in four salts with nearly degenerate d orbitals Fe's Mössbauer splittings were mostly 1.6 to 3 times too large."}, "notes": ["The gradients are for atoms at rest. Vzz is the tensor's principal value of largest size. A coupling is the size of eQVzz/h, for the isotope's tabulated quadrupole moment Q (Stone, IAEA, INDC(NDS)-0833, 2021).", "Spin–orbit coupling is left out, which can move the gradients at and beside Hf. In our tests it moved some heavy elements' by next to nothing, and Bi's in Bi₂Se₃ by over half.", "The gradients are those of the magnetic state, whose order, uneven filling of the orbitals or slight distortion can give a site a gradient or an asymmetry that the structure's symmetry forbids. Where it makes a site's atoms differ, the largest is given. An NQR line leaves out the hyperfine field of that order, which would split it.", "The remaining notes are on the crystal's structure and ground state.", "r²SCAN can give a metal moments that are too large, or that the real one lacks, and can choose the wrong order."], "caution": "Some of these results are doubtful; see the notes after them.", "values": {"sites": {"Hf": {"Vzz_1e21_V_per_m2": 5.45, "asymmetry": 0.0, "isotope": "177Hf", "quadrupole_coupling_size_MHz": 444, "highest_NQR_line_MHz": 95.2}, "Zr": {"Vzz_1e21_V_per_m2": -1.61, "asymmetry": 0.17, "isotope": "91Zr", "quadrupole_coupling_size_MHz": 6.87, "highest_NQR_line_MHz": 2.05}, "Ti": {"Vzz_1e21_V_per_m2": 0.1, "asymmetry": 0.0, "Vzz_axis": "along c", "isotope": "49Ti", "quadrupole_coupling_size_MHz": 0.584, "highest_NQR_line_MHz": 0.125}, "Si": {"Vzz_1e21_V_per_m2": 2.08, "asymmetry": 0.01}}}, "structure": {"cell": {"a": 6.968, "c": 3.737}, "sites": [["Hf", "1a", 0, 0, 0], ["Zr", "4k", 0.1755, 0.3283, 0.5], ["Ti", "1c", 0.5, 0.5, 0], ["Si", "4j", 0.1252, 0.623, 0]], "relaxed_in": "r²SCAN", "starting_structure": "a calculated one, made by putting other elements into a structure from the Materials Project or the Crystallography Open Database and relaxing it with the learned potential PET-OMat"}, "ground_state": {"method": "r²SCAN", "program": "dft", "energy_above_hull_meV_per_atom": 15, "magnetic_order": "antiferromagnetic"}, "notes_on_the_results": {"notes": ["At Ti, a coarser mesh of k-points changes the gradient by 14%.", "At Hf, Zr and Si, a coarser mesh of k-points may change the gradient by up to a quarter, or by 0.04 × 10²¹ V/m² where it is small."]}, "run_times": {"this_property": ["r²SCAN single point with electric field gradients, 2 runs (20 atoms, spin-polarised): 34 s (250 k-points) and 69 s (588 k-points) on 16 vCPUs (AMD EPYC)."]}}